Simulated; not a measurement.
{"formula": "Cs4AuI7", "space_group": "C2/m", "property": "plasma frequency and Fermi velocity", "method": {"name": "r²SCAN+rVV10", "program": "The DFT code and BoltzTraP2 26.3.1", "known_error": "In our tests on 28 metals, its plasma frequencies missed the measured ones by 13% in the median and were mostly too high, most of all in the magnets Fe and FeSn, at 1.7 and 2.6 times the measured."}, "caution": "Some of these results are doubtful; see the notes after them.", "structure": {"cell": {"a": 18.97, "b": 6.063, "c": 12.25, "beta": 119.07}, "sites": [["Cs", "4i", 0.2837, 0, 0.7089], ["Cs", "4i", 0.4486, 0, 0.2617], ["Au", "2a", 0, 0, 0], ["I", "2b", 0, 0.5, 0], ["I", "4i", 0.0698, 0, 0.2444], ["I", "4i", 0.2355, 0, 0.9904], ["I", "4i", 0.3457, 0, 0.4527]], "relaxed_in": "r²SCAN+rVV10", "starting_structure": "a calculated one from the Alexandria database"}, "values": {"plasma_frequency_eV": null, "rms_fermi_velocity_1e5_m_per_s": null, "resistivity_times_mean_free_path_1e-16_ohm_m2": null}, "ground_state": {"method": "r²SCAN+rVV10", "program": "dft", "energy_above_hull_meV_per_atom": 80, "magnetic_order": "none"}, "notes_on_the_results": {"notes": ["The sums over the Fermi surface are at 300 K, without spin–orbit coupling. The plasma frequency is Drude's, unscreened. All electrons are taken to have one mean free path λ, which isn't calculated. Correlations that make electrons heavier are left out. The figures below failed a check, so they are only a guide, and aren't given as values.", "The plasma frequency is 2.82 eV along b, 0.09 at 23° from [101] and 0.08 at 5° from [10−1], with a root mean square of 1.63. The root-mean-square velocity is 7.53 × 10⁵ m/s. On their own k-mesh, these sums have 0.092 states per eV and atom at the Fermi level.", "The resistivity times λ is 54.4 × 10⁻¹⁶ Ω m² along b, 12000 at 22° from [101] and 15000 at 5° from [10−1], with a harmonic mean of 162. A product of over 999 isn't given as a value, since it is only rough, and the k-mesh's noise can make it far too low.", "These figures aren't settled: between the two densest k-meshes that were used, the lowest, the middle and the highest plasma frequency differ by 0.10, 0.19 and 0.29 eV, and their root mean square by 9%.", "These figures fail our check of the slopes at some points, where the interpolated ones are about 14% too shallow.", "The remaining notes are on the crystal's structure and ground state.", "The ground state's bands, in r²SCAN+rVV10, touch or overlap only slightly, and that functional can close a real gap."]}, "run_times": {"this_property": ["r²SCAN+rVV10 single point with band energies, 40 runs (12 atoms, 108 k-points): from 24 s (bands at 39 k-points) to 3.8 min (bands at 762 k-points) on 16 vCPUs (Intel Xeon), summing to 78 min.", "BoltzTraP2, band interpolation and Boltzmann transport, 5 runs (12 atoms, 2 bands): from 2 s (39 irreducible k-points) to 15 s (1,909 irreducible k-points) on 4 vCPUs (AMD EPYC), summing to 27 s.", "BoltzTraP2, band interpolation and Boltzmann transport, 2 runs (12 atoms, 2 bands): 58 s (5,408 irreducible k-points) and 16 min (15,238 irreducible k-points) on 32 vCPUs (AMD EPYC).", "Together these used 30 vCPU-hours."]}}